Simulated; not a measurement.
{"series": "W on Ge's site in different crystals", "what_changes": "the host, in order of its band gap", "about": "These values are gathered from the members' own records, and the series may have further members that aren't given here. A pair of members is compared in the methods that have both. The methods disagree on it if two put it in opposite orders, each by more than any stated margin, and it's otherwise too close to tell if one is within that margin. Signs are counted likewise. A percentage is null where the mean size is within the margin. Agreement between methods doesn't show that they're right.", "quantities": [{"quantity": "the donor level, at which it stops being positive, in eV below the conduction-band bottom", "methods_and_checks": ["Each member is one guest atom in a supercell at one k-point, corrected for the cell's size, and usually by a larger cell in r²SCAN, which in narrow gaps has four. With VASP its structures were searched for in PBEsol and relaxed in r²SCAN, with rVV10 where that is named. The hybrids HSE06 and DD-RSH-CAM, in our DFT code, start mainly from those and from each other's, and r²SCAN's levels are set against HSE06's band edges, so the three aren't independent. Spin–orbit coupling is left out. Where an element has several sites, members may be on different ones. A value that isn't settled is left out, and the members' own records have further doubts. On 104 measured levels r²SCAN was 14% of the gap off on average, which passed our mark. It missed on 3d metals on a site and in Ge. On 105 measured levels HSE06 was 13% of the gap off on average, which passed our mark. It missed on 3d metals on a site, on interstitials and in Ge. On 98 measured levels DD-RSH-CAM was 16% of the gap off on average, which passed our mark. It missed on 3d metals on a site, on interstitials, in Ge, on single acceptors, on interstitial hydrogen and on 3d metals. The tests of the method as it's run here weren't blind: the calculation, and our rules for which values count, were refined after results on those cases had been seen, though nothing was fitted to them. In earlier blind tests against measurement, all three passed our mark on hydrogen and missed it on single donors, and r²SCAN passed it on 3d metals and missed it on single acceptors. A level in the gap is never negative, so the tally of signs says nothing here."], "members": [{"member": "Ge (Fd-3m)", "note": "None is counted, though there may be one, in each method."}, {"member": "GeSi3 (P-4m2)", "note": "None was found in each method."}, {"member": "GeSi (F-43m)", "note": "None was found in HSE06 and DD-RSH-CAM. None is counted, though there may be one, in r²SCAN."}, {"member": "Ge4Se3S (P-1)", "r²SCAN+rVV10": 0.85, "HSE06": 0.73, "DD-RSH-CAM": 0.68}, {"member": "Ge4SeS3 (P-1)", "r²SCAN+rVV10": 0.96, "HSE06": 0.85, "DD-RSH-CAM": 0.77}, {"member": "GeSe2 (I-42d)", "r²SCAN+rVV10": 1.38, "HSE06": 1.42, "DD-RSH-CAM": 1.65}, {"member": "GeO2 (P4_2/mnm)", "r²SCAN": 0.29, "HSE06": 0.4, "DD-RSH-CAM": 1.08}, {"member": "GeO2 (P3_121)", "note": "HSE06 isn't given the part of the larger supercell's change that it has already gained.", "r²SCAN": 0.66, "HSE06": 0.76, "DD-RSH-CAM": 2.19}], "agreement": {"margin": 0.05, "all methods": {"on_each_member's_sign": {"agree": 5, "disagree": 0}, "on_each_pair's_order": {"agree": 5, "disagree": 4, "too_close_to_tell": 1}}, "DD-RSH-CAM against HSE06": {"on_each_member's_sign": {"agree": 5, "disagree": 0}, "on_each_pair's_order": {"agree": 5, "disagree": 4, "too_close_to_tell": 1}, "mean_difference": 0.442, "mean_absolute_difference_as_percent_of_the_mean_size": 59.4, "mean_absolute_difference_in_changes_between_members_as_percent_of_their_mean_size": 173.6}, "r²SCAN+rVV10 against HSE06": {"on_each_member's_sign": {"agree": 3, "disagree": 0}, "on_each_pair's_order": {"agree": 3, "disagree": 0}, "mean_difference": 0.0633, "mean_absolute_difference_as_percent_of_the_mean_size": 9.0, "mean_absolute_difference_in_changes_between_members_as_percent_of_their_mean_size": 23.2}, "r²SCAN against HSE06": {"on_each_member's_sign": {"agree": 2, "disagree": 0}, "on_each_pair's_order": {"agree": 1, "disagree": 0}, "mean_difference": -0.105, "mean_absolute_difference_as_percent_of_the_mean_size": 18.1, "mean_absolute_difference_in_changes_between_members_as_percent_of_their_mean_size": 2.8}}}, {"quantity": "the acceptor level, at which it turns negative, in eV above the valence-band top", "methods_and_checks": ["Each member is one guest atom in a supercell at one k-point, corrected for the cell's size, and usually by a larger cell in r²SCAN, which in narrow gaps has four. With VASP its structures were searched for in PBEsol and relaxed in r²SCAN, with rVV10 where that is named. The hybrids HSE06 and DD-RSH-CAM, in our DFT code, start mainly from those and from each other's, and r²SCAN's levels are set against HSE06's band edges, so the three aren't independent. Spin–orbit coupling is left out. Where an element has several sites, members may be on different ones. A value that isn't settled is left out, and the members' own records have further doubts. On 104 measured levels r²SCAN was 14% of the gap off on average, which passed our mark. It missed on 3d metals on a site and in Ge. On 105 measured levels HSE06 was 13% of the gap off on average, which passed our mark. It missed on 3d metals on a site, on interstitials and in Ge. On 98 measured levels DD-RSH-CAM was 16% of the gap off on average, which passed our mark. It missed on 3d metals on a site, on interstitials, in Ge, on single acceptors, on interstitial hydrogen and on 3d metals. The tests of the method as it's run here weren't blind: the calculation, and our rules for which values count, were refined after results on those cases had been seen, though nothing was fitted to them. In earlier blind tests against measurement, all three passed our mark on hydrogen and missed it on single donors, and r²SCAN passed it on 3d metals and missed it on single acceptors. A level in the gap is never negative, so the tally of signs says nothing here."], "members": [{"member": "Ge (Fd-3m)", "r²SCAN": 0.66, "HSE06": 0.7, "DD-RSH-CAM": 0.67}, {"member": "GeTe (R3m)", "note": "None is counted, though there may be one, in HSE06 and DD-RSH-CAM. It isn't settled in r²SCAN+rVV10."}, {"member": "GeSi3 (P-4m2)", "note": "None was found in DD-RSH-CAM.", "r²SCAN": 0.88, "HSE06": 0.9}, {"member": "GeSi (F-43m)", "r²SCAN": 0.78, "HSE06": 0.8, "DD-RSH-CAM": 0.78}, {"member": "Ge4Se3S (P-1)", "r²SCAN+rVV10": 0.84, "HSE06": 0.99, "DD-RSH-CAM": 0.99}, {"member": "Ge4SeS3 (P-1)", "r²SCAN+rVV10": 0.93, "HSE06": 1.08, "DD-RSH-CAM": 1.09}, {"member": "GeSe2 (I-42d)", "note": "It is (0/−2) in each method.", "r²SCAN+rVV10": 1.74, "HSE06": 1.78, "DD-RSH-CAM": 2.0}, {"member": "GeO2 (P4_2/mnm)", "note": "None is counted, though there may be one, in each method."}, {"member": "GeO2 (P3_121)", "note": "None is counted, though there may be one, in each method. HSE06 isn't given the part of the larger supercell's change that it has already gained."}], "agreement": {"margin": 0.05, "all methods": {"on_each_member's_sign": {"agree": 6, "disagree": 0}, "on_each_pair's_order": {"agree": 12, "disagree": 0}}, "DD-RSH-CAM against HSE06": {"on_each_member's_sign": {"agree": 5, "disagree": 0}, "on_each_pair's_order": {"agree": 10, "disagree": 0}, "mean_difference": 0.036, "mean_absolute_difference_as_percent_of_the_mean_size": 5.2, "mean_absolute_difference_in_changes_between_members_as_percent_of_their_mean_size": 21.7}, "r²SCAN against HSE06": {"on_each_member's_sign": {"agree": 3, "disagree": 0}, "on_each_pair's_order": {"agree": 3, "disagree": 0}, "mean_difference": -0.0267, "mean_absolute_difference_as_percent_of_the_mean_size": 3.3, "mean_absolute_difference_in_changes_between_members_as_percent_of_their_mean_size": 10.0}, "r²SCAN+rVV10 against HSE06": {"on_each_member's_sign": {"agree": 3, "disagree": 0}, "on_each_pair's_order": {"agree": 3, "disagree": 0}, "mean_difference": -0.113, "mean_absolute_difference_as_percent_of_the_mean_size": 8.8, "mean_absolute_difference_in_changes_between_members_as_percent_of_their_mean_size": 13.9}}}, {"quantity": "formation energy from the elements at 0 K, with the Fermi level in mid-gap, in eV", "methods_and_checks": ["The guest comes from its element at 0 K, and any atom that it replaces returns to its own, so no compound limits their chemical potentials. The Fermi level is in the middle of HSE06's gap, and each method has its own lowest charge there. The elements have r²SCAN's structures and magnetic orders in each method, but for weak moments and moves worth under 0.05 eV, and any change that r²SCAN found in a larger supercell is added in each. Unless it's noted otherwise, the r²SCAN and rev-vdW-DF2 values are VASP's, shifted by our DFT code's difference from it on single points in r²SCAN. The HSE06 value comes from the same code and supercells as its levels, with no dispersion forces. The rev-vdW-DF2 value comes from single points in VASP on r²SCAN's structures and spins, at each charge within 0.5 eV of the lowest in r²SCAN. HSE06's and rev-vdW-DF2's formation energies haven't been checked against measurements."], "members": [{"member": "Ge (Fd-3m)", "note": "HSE06's value rests on elemental W, and a hybrid is poorly suited to a metal with partly filled d bands.", "r²SCAN": 3.43, "HSE06": 3.71, "rev-vdW-DF2": 3.69}, {"member": "GeTe (R3m)", "r²SCAN+rVV10": 2.34, "rev-vdW-DF2": 2.89}, {"member": "GeSi3 (P-4m2)", "note": "HSE06's value rests on elemental W, and a hybrid is poorly suited to a metal with partly filled d bands.", "r²SCAN": 3.5, "HSE06": 3.73, "rev-vdW-DF2": 3.64}, {"member": "GeSi (F-43m)", "note": "HSE06's value rests on elemental W, and a hybrid is poorly suited to a metal with partly filled d bands.", "r²SCAN": 3.41, "HSE06": 3.65, "rev-vdW-DF2": 3.55}, {"member": "Ge4Se3S (P-1)", "note": "The charge in mid-gap is 0 in r²SCAN+rVV10, +1 in HSE06, 0 in rev-vdW-DF2. HSE06's value rests on elemental W, and a hybrid is poorly suited to a metal with partly filled d bands.", "r²SCAN+rVV10": 1.99, "HSE06": 1.89, "rev-vdW-DF2": 2.45}, {"member": "Ge4SeS3 (P-1)", "note": "HSE06's value rests on elemental W, and a hybrid is poorly suited to a metal with partly filled d bands.", "r²SCAN+rVV10": 1.81, "HSE06": 1.71, "rev-vdW-DF2": 2.26}, {"member": "GeSe2 (I-42d)", "note": "HSE06's value rests on elemental W, and a hybrid is poorly suited to a metal with partly filled d bands.", "r²SCAN+rVV10": 1.3, "HSE06": 1.45, "rev-vdW-DF2": 1.21}, {"member": "GeO2 (P4_2/mnm)", "note": "The charge in mid-gap is +1 in r²SCAN, +1 in HSE06, +2 in rev-vdW-DF2. HSE06's value rests on elemental W, and a hybrid is poorly suited to a metal with partly filled d bands. The shift of VASP's values is 0.34 eV downwards.", "r²SCAN": -1.12, "HSE06": -0.93, "rev-vdW-DF2": -1.05}, {"member": "GeO2 (P3_121)", "note": "HSE06's value rests on elemental W, and a hybrid is poorly suited to a metal with partly filled d bands. The shift of VASP's values is 0.27 eV downwards. HSE06 isn't given the part of the larger supercell's change that it has already gained.", "r²SCAN": -1.16, "HSE06": -0.63, "rev-vdW-DF2": -1.44}], "agreement": {"margin": 0.1, "all methods": {"on_each_member's_sign": {"agree": 9, "disagree": 0}, "on_each_pair's_order": {"agree": 27, "disagree": 1, "too_close_to_tell": 3}}, "HSE06 against rev-vdW-DF2": {"on_each_member's_sign": {"agree": 8, "disagree": 0}, "on_each_pair's_order": {"agree": 24, "disagree": 1, "too_close_to_tell": 3}, "mean_difference": 0.0337, "mean_absolute_difference_as_percent_of_the_mean_size": 12.9, "mean_absolute_difference_in_changes_between_members_as_percent_of_their_mean_size": 20.8}, "r²SCAN against rev-vdW-DF2": {"on_each_member's_sign": {"agree": 5, "disagree": 0}, "on_each_pair's_order": {"agree": 6, "disagree": 0, "too_close_to_tell": 4}, "mean_difference": -0.066, "mean_absolute_difference_as_percent_of_the_mean_size": 6.7, "mean_absolute_difference_in_changes_between_members_as_percent_of_their_mean_size": 7.7}, "r²SCAN+rVV10 against rev-vdW-DF2": {"on_each_member's_sign": {"agree": 4, "disagree": 0}, "on_each_pair's_order": {"agree": 6, "disagree": 0}, "mean_difference": -0.343, "mean_absolute_difference_as_percent_of_the_mean_size": 17.6, "mean_absolute_difference_in_changes_between_members_as_percent_of_their_mean_size": 36.9}}}]}